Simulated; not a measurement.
{"formula": "Ni13Zn3", "space_group": "Amm2", "property": "electric field gradients and quadrupole couplings", "method": {"name": "r²SCAN", "program": "our DFT code", "known_error": "In our tests on 74 crystals, none a known magnet or with a U, 83 quadrupole couplings lay typically 10% from the measured ones, but small ones can be far off, and in four salts with nearly degenerate d orbitals Fe's Mössbauer splittings were mostly 1.6 to 3 times too large."}, "notes": ["The gradients are for atoms at rest. Vzz is the tensor's principal value of largest size. A coupling is the size of eQVzz/h, for the isotope's tabulated quadrupole moment Q (Stone, IAEA, INDC(NDS)-0833, 2021). A site's number counts its element's sites in the structure's order.", "The gradients are those of the magnetic state, whose order, uneven filling of the orbitals or slight distortion can give a site a gradient or an asymmetry that the structure's symmetry forbids. Where it makes a site's atoms differ, the largest is given. An NQR line leaves out the hyperfine field of that order, which would split it.", "The remaining notes are on the crystal's structure and ground state.", "r²SCAN can give a metal moments that are too large, or that the real one lacks, and can choose the wrong order."], "caution": "Some of these results are doubtful; see the notes after them.", "values": {"sites": {"Ni1": {"Vzz_1e21_V_per_m2": 2.16, "asymmetry": 0.87, "isotope": "61Ni", "quadrupole_coupling_size_MHz": 8.45, "highest_NQR_line_MHz": 4.73}, "Ni2": {"Vzz_1e21_V_per_m2": null}, "Ni3": {"Vzz_1e21_V_per_m2": -1.09, "asymmetry": 0.45, "isotope": "61Ni", "quadrupole_coupling_size_MHz": 4.29, "highest_NQR_line_MHz": 2.21}, "Ni4": {"Vzz_1e21_V_per_m2": 2.21, "asymmetry": 0.12, "isotope": "61Ni", "quadrupole_coupling_size_MHz": 8.64, "highest_NQR_line_MHz": 4.33}, "Ni5": {"Vzz_1e21_V_per_m2": 0.61, "asymmetry": 0.21, "isotope": "61Ni", "quadrupole_coupling_size_MHz": 2.39, "highest_NQR_line_MHz": 1.21}, "Ni6": {"Vzz_1e21_V_per_m2": 1.28, "asymmetry": 0.01, "isotope": "61Ni", "quadrupole_coupling_size_MHz": 5.03, "highest_NQR_line_MHz": 2.52}, "Ni7": {"Vzz_1e21_V_per_m2": -0.87, "asymmetry": 0.98, "isotope": "61Ni", "quadrupole_coupling_size_MHz": 3.4, "highest_NQR_line_MHz": 1.95}, "Zn1": {"Vzz_1e21_V_per_m2": -1.5, "asymmetry": 0.23, "Vzz_axis": "along b", "isotope": "67Zn", "quadrupole_coupling_size_MHz": 4.42, "highest_NQR_line_MHz": 1.31}, "Zn2": {"Vzz_1e21_V_per_m2": 1.0, "asymmetry": 0.83, "Vzz_axis": "along its bonds to Ni and Zn", "isotope": "67Zn", "quadrupole_coupling_size_MHz": 2.94, "highest_NQR_line_MHz": 0.801}}}, "structure": {"cell": {"a": 7.078, "b": 6.962, "c": 7.079}, "sites": [["Ni", "2a", 0, 0, 0], ["Ni", "2a", 0, 0, 0.4892], ["Ni", "2b", 0.5, 0, 0.003], ["Ni", "4c", 0.2473, 0, 0.2439], ["Ni", "4d", 0, 0.2463, 0.2463], ["Ni", "4e", 0.5, 0.2492, 0.2431], ["Ni", "8f", 0.247, 0.2486, 0.9962], ["Zn", "2b", 0.5, 0, 0.488], ["Zn", "4c", 0.2463, 0, 0.7486]], "relaxed_in": "r²SCAN", "starting_structure": "a calculated one from the Alexandria database"}, "ground_state": {"method": "r²SCAN", "program": "our DFT code", "energy_above_hull_meV_per_atom": 29, "magnetic_order": "ferromagnetic"}, "notes_on_the_results": {"notes": ["In 10²¹ V/m², Vzz comes out as −0.13 (asymmetry 0.63) at Ni2. That isn't given as a value, since it changes much with the k-points.", "The gradient at Ni1, Ni3, Ni4, Ni5, Ni6 and Ni7 is less sure than the known error says. In our repeats of gradients over 0.3 × 10²¹ V/m² that passed our other checks, our DFT code's and VASP's sizes differed by over a quarter at 17 of 48 sites of Ni and 12 of 44 of Ir, against 4% of all others.", "At Ni1, Ni3, Ni4, Ni5, Ni6 and Ni7, a coarser mesh of k-points may change the gradient by up to a quarter, or by 0.04 × 10²¹ V/m² where it is small.", "Where the asymmetry is near 1, Vzz's sign and axis say little."]}, "run_times": {"this_property": ["Our DFT code, r²SCAN single point with electric field gradients, 2 runs (16 atoms, spin-polarised): 2.1 min (500 k-points) and 4.9 min (1,134 k-points) on 16 vCPUs (AMD EPYC)."]}}